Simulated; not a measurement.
{"formula": "Li2CuNiF6", "space_group": "P2_1/c", "property": "relaxed structure and formation energy", "method": {"name": "r²SCAN+U (U = 2.4 eV on Ni)", "program": "dft", "known_error": "On oxides and halides with a U in our tests, it missed measured formation enthalpies by 0.03 eV per atom and volumes by 1% on average. Its competing phases and elements may have used any of our builds. Put on one zero, their energies agreed within 0.13 meV per atom in nine of ten, but about one magnetic run in fifty ended in another state."}, "notes": ["A learned potential took the relaxation's first steps, and DFT finished it. No distortion of lower symmetry was looked for, except any that an order of spins or orbitals brings, so the crystal may be unstable against one.", "The hull is built from a list of measured and predicted phases of these elements, in the same method. Most of those were relaxed by a learned potential and then loosely by DFT, which in a few left the potential's cell as it was.", "The energies of the metals with a U, and of O₂, F₂ and Cl₂, each have a shift that is fitted to measured formation enthalpies.", "In our tests on fluorides of Cr and Co, the method favoured the metal's higher valence by about 0.2 eV per metal atom, which bears on the energy above the hull.", "A label such as F1 counts that element's sites, in the structure's order.", "The formation energy is relative to bcc Li, fcc Cu, Ni's fitted energy and F₂'s fitted energy.", "r²SCAN+U can choose the wrong magnetic order, or give one to a crystal that really has none."], "caution": "Some of these results are doubtful; see the notes after them.", "values": {"formation_energy_eV_per_atom": -2.493, "energy_above_hull_meV_per_atom": 26, "band_gap_eV": 1.64, "gap_is_direct": false, "least_direct_gap_eV": 1.66, "density_g_per_cm3": 4.13, "volume_Å3_per_atom": 10.06, "magnetic_order": "antiferromagnetic", "kind_of_order_is_decided_in_this_method": false, "net_moment_μB_per_formula_unit": 0.0, "dimensions_of_bonding": 3, "is_polar": false, "nearest_neighbours_Å": {"Cu–F": 1.88, "Li–F": 1.89, "Ni–F": 1.99}, "neighbours": {"Li": "6 F (4 at 1.89 to 1.97 and 2 at 2.55 to 2.59 Å) [1 more F at 2.73 Å]", "Cu": "6 F (2 at 1.88, 2 at 1.95 and 2 at 2.35 Å) [CuF₆ octahedron, uneven bonds, angles 80 to 100°]", "Ni": "6 F (2 at 1.99, 2 at 2.01 and 2 at 2.03 Å) [NiF₆ octahedron, angles 85 to 95°]", "F1": "1 Cu at 1.88 Å, 2 Li at 1.97 and 2.59 Å and 1 Ni at 2.01 Å", "F2": "2 Li at 1.94 and 2.55 Å, 1 Cu at 1.95 Å and 1 Ni at 2.03 Å", "F3": "2 Li at 1.89 and 1.96 Å, 1 Ni at 1.99 Å and 1 Cu at 2.35 Å"}, "shortest_distances_of_other_pairs_Å": {"Li–Cu": 3.04, "Li–Ni": 3.06, "Li–Li": 3.52, "Cu–Ni": 3.57}, "lowest_mixture_of_other_formulas": [{"formula": "LiF", "space_group": "Fm-3m", "share_of_atoms": 0.4, "formation_energy_eV_per_atom": -3.182, "structure_is_from": "the Materials Project"}, {"formula": "CuF2", "space_group": "P2_1/c", "share_of_atoms": 0.3, "formation_energy_eV_per_atom": -1.847, "structure_is_from": "the Materials Project"}, {"formula": "NiF2", "space_group": "P4_2/mnm", "share_of_atoms": 0.3, "formation_energy_eV_per_atom": -2.309, "structure_is_from": "the Materials Project"}], "energy_above_that_mixture_meV_per_atom": 26}, "structure": {"cell": {"a": 4.978, "b": 5.119, "c": 9.222, "beta": 121.16}, "sites": [["Li", "4e", 0.2475, 0.034, 0.739], ["Cu", "2a", 0, 0, 0], ["Ni", "2d", 0.5, 0, 0.5], ["F", "4e", 0.0958, 0.1799, 0.4364], ["F", "4e", 0.234, 0.6728, 0.4112], ["F", "4e", 0.4141, 0.109, 0.2723]], "relaxed_in": "r²SCAN+U (U = 2.4 eV on Ni)", "before_relaxation": {"source": "a calculated one from the Alexandria database", "space_group": "P2_1/c", "cell": {"a": 5.054, "b": 5.18, "c": 9.394, "beta": 120.8}, "sites": [["Li", "4e", 0.245, 0.0354, 0.7377], ["Cu", "2a", 0, 0, 0], ["Ni", "2d", 0.5, 0, 0.5], ["F", "4e", 0.0991, 0.1804, 0.4379], ["F", "4e", 0.2294, 0.6745, 0.4097], ["F", "4e", 0.4173, 0.109, 0.2761]]}}, "notes_on_the_results": {"notes": ["Through its 6 F, Li shares a face with 1 Cu, edges with 1 Li and 2 Ni, and corners with 4 Li (Li–F–Li 107 to 132°), 3 Cu and 2 Ni. Through its 6 F, Cu shares faces with 2 Li, and corners with 6 Li and 6 Ni. Through its 6 F, Ni shares edges with 4 Li, and corners with 4 Li and 6 Cu.", "Another structure of this formula, one from the Materials Project in space group I4/mmm, lies 232 meV per atom above the crystal.", "The magnetic order is undecided, since the lowest states are too close to rank with confidence.", "The gap depends on the order: in r²SCAN+U and on the same k-points, another state, with a net moment of 1.0 μB per formula unit, has a gap that is 0.12 eV narrower.", "Occupations of the d shells' natural orbitals, out of 1 for each spin, with U = 2.4 eV on Ni: Ni, majority 1.00 × 3, 0.99 × 2 and minority 1.00 × 3, 0.11, 0.10.", "The band gap is indirect, from the zone-boundary point k = (0.5, 0.5, −0.5) to the zone-boundary point k = (0, 0.5, 0). The least direct gap lies at the zone-boundary point k = (0, 0.5, 0). Here k is in the reciprocal axes of the conventional cell.", "The crystal has moments on Cu, which has no U, and in our tests on such compounds the gap in r²SCAN+U was typically a third of HSE06's."]}, "run_times": {"relaxation_and_ground_state": ["The learned potential PET-OMat, first guess at the structure, which DFT may not use (20 atoms): 8 s on 4 vCPUs (Intel Xeon).", "r²SCAN+U single point, 5 runs (20 atoms): from 14 s (48 k-points, light settings) to 37 s (48 k-points, spin-polarised) on 4 vCPUs (Intel Xeon), summing to 2.1 min.", "r²SCAN+U single point, 21 runs (spin-polarised): from 4 s (20 atoms, 48 k-points, light settings) to 50 s (20 atoms, 192 k-points) on 16 vCPUs, summing to 6.0 min.", "r²SCAN+U relaxation (20 atoms, 48 k-points, spin-polarised, 6 steps): 8 s on 16 vCPUs (AMD EPYC).", "r²SCAN+U single point with band energies, 2 runs (20 atoms, 192 k-points, spin-polarised): 57 s (bands at 67 k-points) and 82 s (bands at 186 k-points) on 16 vCPUs (Intel Xeon).", "Together these used 2.4 vCPU-hours."]}}